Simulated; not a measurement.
{"step": "SiCH3* → CH3* + Si*", "covered_by": "PF3*, 3 in the cell, or 2.9 a nm²", "face": "δ-Ni₂Si(100)", "about": "Part of a network of reactions for the thermal atomic layer deposition of Ni2Si on itself. The slab was cut from the crystal at rev-vdW-DF2's lattice (a = 5.016, b = 3.715, c = 7.040 Å), and is 6.9 Å thick, with its lowest 44% of atoms held and Ni outermost. In rev-vdW-DF2 it had the lowest surface energy, by only 1 to 3%, of 57 endings of 9 low-index faces that aren't polar, each in its smallest cell, at chemical potentials midway between those of the film's equilibria with its two neighbouring solids. In rev-vdW-DF2's tests of this slab with Cl, CO and an adatom, a finer k-mesh than the energies' moved an energy of adsorption by up to 0.007 eV (0.5%), a wider cell (where the site was the same) by 0.009 eV (0.7%), and more held layers by 0.07 eV (5.0%), where the percentages are of those energies' mean size. The film is taken to be this form of the crystal, though it may grow in another, or be amorphous.", "method": "Plane-wave PAW DFT in our DFT code. rev-vdW-DF2 made the structures and vibrations, from starts that learned potentials proposed, and r²SCAN+rVV10, optB88-vdW and RPBE are single points on those structures. optB88-vdW is close kin to rev-vdW-DF2, so their agreement shows little. RPBE has no dispersion, so it binds large fragments too weakly, to the slab and to each other. A star marks what is adsorbed. Energies are electronic, with no zero-point energy unless they say so. PET-MAD ran with D3 dispersion. The slab is Ni48Si24, with its lowest 32 atoms held, in a cell of 1.05 nm² by 22.5 Å, with a dipole correction. Its k-mesh is 2×2 shifted for structures and 3×3 for energies, which are extrapolated from a Gaussian smearing of 0.2 eV. Each energy had a search for lower electronic states. rev-vdW-DF2's also tested for a magnet, and the other methods have spin only where it found one. In a bond or a structure the slab's atoms are marked (s) and the layer's (l), and z is from the slab's highest atom under the layer alone. Atoms count as bonded within 1.22 times the sum of their covalent radii plus 0.1 Å, and hollows of different stacking aren't told apart. Wavenumbers are with the slab held still, so by the reduced mass the stretch of a bond to one of its atoms is too low, by up to about half where that atom is much the lighter. The layer is held still too, so the stretch of a heavy atom's bond to one of its light atoms can be several times too low. The layer's copies are spectators, and whatever the equation names is added to them. Every structure has that same count, which stay whole on the slab but are arranged anew, and its energy is taken against the layer alone, as its own search arranged it, which needn't be the lowest way. What is added can squeeze the spectators into the rest of a small cell, which can cost more than on a wide face at this coverage. Only a metal atom that is added, bare or in a complex, may bond to spectators, and not if one of its ligands is their like. Any other bond to one counts as another species, and so as another step. Whether such a layer would form, or last at a process's temperature, isn't tested here. Each reactant and product is at its lowest found, in a cell of its own with the whole layer.", "the_layer_alone_in_rev-vdW-DF2": {"copies_by_their_bonds": {"P to 1 Ni": 3}}, "search": "The learned potential PET-MAD began 18 scans and 40 guesses with the bonds half made, tried tops in 112 further arrangements of the spectators, and refined the lowest. DFT tried 3 of its lowest paths, and a lower one may exist. Moves between sites, of the spectators too, are taken to be faster than the step.", "known_errors": ["Against 15 barriers of small molecules on Ru, Rh, Ir and NiAl, derived from measurements (three are those of functionals that match molecular beams, one of them RPBE), the mean absolute error was 0.41 eV (46% of the mean size) in rev-vdW-DF2, 0.50 (55%) in r²SCAN+rVV10, 0.35 (39%) in optB88-vdW and 0.16 (18%) in RPBE. On average rev-vdW-DF2 put the 7 from the gas 0.56 eV (77%) too low, the 5 splittings on the surface 0.29 eV (31%) too low and the 3 recombinations 0.28 eV (22%) too high. In rev-vdW-DF2, 29 differences between them of over 0.2 eV (0.87 on average) were 58% off, and 86% had the right sign. So rev-vdW-DF2 missed our pass mark (0.2 eV and 25%, with differences under 50% off and 85% right in sign). RPBE met it. Trends between faces are barely tested. No measured case had a halogen, a precursor or a large ligand, or was on Mo or a silicide.", "That check is of clean faces. Among spectators only two values were checked, water's binding among O on Ru and CO's barrier to burning among O on Rh (with 0.44 of a layer, against the measured 0.5), and the mean absolute error was 0.18 eV (20% of the mean size) in rev-vdW-DF2, 0.33 (37%) in r²SCAN+rVV10, 0.18 (21%) in optB88-vdW and 0.27 (30%) in RPBE. These are too few for a pass.", "A lower arrangement may exist. A fragment that is no step's reactant has seldom had such a start.", "Of 161 random states and tops on covered faces, a search twice as long from another seed found one lower by over 0.1 eV for 29 (18%), by 1.12 eV at most, and only a higher one for 25. It found one for 1 of the 2 that had none.", "In 14 random cases with no spin in the narrower cells, VASP's r²SCAN+rVV10 gave the saddles' heights over their two ends within 0.008 eV of this program's on average (1.0% of their mean size), and 0.04 eV at worst."], "outcome": "The top is a saddle that was converged on DFT's forces, with a negative curvature along its mode. DFT relaxations from its two sides gave the structures before and after it. Those could stop at 0.05 eV/Å, so either may be a shelf and no true minimum.", "top_above_the_reactants_eV": {"covered": {"rev-vdW-DF2": 1.19, "r²SCAN+rVV10": 1.4, "optB88-vdW": 1.18, "RPBE": 1.25, "range": "0.22 eV, 18% of their mean size (0.22 eV without RPBE)"}, "clean": {"rev-vdW-DF2": 0.92, "r²SCAN+rVV10": 1.13, "optB88-vdW": 0.92, "RPBE": 0.94}}, "top_above_the_products_eV": {"covered": {"rev-vdW-DF2": 0.82, "r²SCAN+rVV10": 1.0, "optB88-vdW": 0.77, "RPBE": 0.67, "range": "0.33 eV, 40% of their mean size (0.23 eV without RPBE)"}, "clean": {"rev-vdW-DF2": 0.53, "r²SCAN+rVV10": 0.61, "optB88-vdW": 0.52, "RPBE": 0.45}}, "reaction_energy_eV": {"covered": {"rev-vdW-DF2": 0.37, "r²SCAN+rVV10": 0.39, "optB88-vdW": 0.42, "RPBE": 0.58, "range": "0.21 eV, 48% of their mean size (0.05 eV without RPBE)", "signs": "agree"}, "clean": {"rev-vdW-DF2": 0.39, "r²SCAN+rVV10": 0.52, "optB88-vdW": 0.4, "RPBE": 0.49}}, "rise_of_the_top_from_the_clean_face_eV": {"rev-vdW-DF2": 0.3, "r²SCAN+rVV10": 0.3, "optB88-vdW": 0.29, "RPBE": 0.52, "range": "0.23 eV, 65% of their mean size (0.01 eV without RPBE)", "signs": "agree"}, "rates": {"about": "By transition-state theory, at kT/h over the highest in free energy of the top and the two sides, with no tunnelling, diffusion or count of equivalent paths. Where two fragments meet, a constant is per site, and is to be multiplied by both coverages. The adsorbate's atoms vibrate harmonically on a rigid slab, with imaginary modes and those under 50 cm⁻¹ raised to that, which understates the entropy of what is loosely bound. They leave out the layer's own vibrations and the entropy of its arrangements.", "°C": [200, 300, 400], "forward": {"rev-vdW-DF2_zero_point_change_to_the_top_eV": -0.06, "rev-vdW-DF2_prefactor_over_the_top_at_300_°C_per_s": "9.7e+12", "log10_rate_constant_per_s": {"rev-vdW-DF2": [0.8, 3.0, 4.5], "r²SCAN+rVV10": [-1.4, 1.2, 3.0], "optB88-vdW": [0.9, 3.1, 4.6], "RPBE": [0.2, 2.5, 4.1], "range": [2.3, 1.9, 1.6], "range_without_RPBE": [2.3, 1.9, 1.6]}}, "backward": {"rev-vdW-DF2_zero_point_change_to_the_top_eV": -0.02, "rev-vdW-DF2_prefactor_over_the_top_at_300_°C_per_s": "2.1e+13", "log10_rate_constant_per_s": {"rev-vdW-DF2": [4.8, 6.3, 7.4], "r²SCAN+rVV10": [2.8, 4.7, 6.0], "optB88-vdW": [5.3, 6.8, 7.8], "RPBE": [6.4, 7.7, 8.6], "range": [3.6, 3.0, 2.6], "range_without_RPBE": [2.5, 2.1, 1.8]}}}, "in_rev-vdW-DF2": {"apart": {"SiCH3*": "Si to 4 Ni and 3 Si", "CH3*": "C to 1 Ni and 1 Si; H to 1 Ni", "Si*": "Si to 3 Ni and 3 Si"}, "along_the_path": {"before": {"eV_against_the_top_on_the_structures_mesh": -1.17, "parting_C1–Si5_Å": 1.88, "bonded": "Si to 4 Ni and 3 Si"}, "top": {"eV_against_the_top_on_the_structures_mesh": 0.0, "parting_C1–Si5_Å": 2.31, "bonded": "C to 1 Ni; Si to 3 Ni and 3 Si"}, "after": {"eV_against_the_top_on_the_structures_mesh": -0.57, "parting_C1–Si5_Å": 3.25, "bonded": "C to 2 Ni; H to 1 Ni; Si to 4 Ni and 3 Si"}}, "at_the_top": {"bonds_to_the_slab_Å": {"C1–Ni(s)": [2.09], "Si5–Ni(s)": [2.25, 2.32, 2.54], "Si5–Si(s)": [2.63, 2.67, 2.71]}, "own_bonds_Å": {"C1–H2": 1.11, "C1–H3": 1.1, "C1–H4": 1.1, "C1–Si5": 2.31}, "bader_charge_e": 0.3, "bader_charges_e": {"C1": -0.35, "H2": 0.05, "H3": 0.05, "H4": 0.04, "Si5": 0.51}, "work_function_eV": {"the_layer_alone": 5.45, "with_it": 5.27}, "wavenumbers_cm-1": "191i 102 117 132 204 276 363 548 746 1146 1364 1397 2911 3006 3061", "to_the_nearest_spectators_Å": ["H3–F(l) 2.52", "H4–F(l) 2.73", "Si5–P(l) 4.40"], "structure_Å": "C1 0.00 0.00 1.89; H2 -0.97 0.54 1.86; H3 0.69 0.62 2.48; H4 -0.14 -0.97 2.38; Si5 1.83 -0.50 0.56; Ni(s) -0.20 0.12 -0.18; Ni(s) 1.71 -0.41 -1.97; Si(s) 0.18 -2.11 -0.86; Si(s) 1.33 1.80 -0.70; Si(s) 4.11 -0.82 -0.72; Ni(s) 2.43 -2.41 -0.60; F(l) 2.21 2.56 3.01; F(l) 1.02 -3.36 3.04; P(l) 5.86 0.50 2.02"}}, "notes_on_the_results": {"doubts": ["Si* on the clean face moves an atom of the slab by 0.76 Å, so it doesn't simply lie on the face as that was cut.", "The clean face's top moves an atom of the slab by 0.78 Å, so it doesn't simply lie on the face as that was cut."]}, "run_times": ["a search for a fragment's layers with the learned potential PET-MAD (120 atoms): 4,139 s on 16 vCPUs (AMD EPYC).", "anneals by molecular dynamics, and relaxations with a learned potential, and not DFT (84 atoms): 119 s on one shared H100.", "relaxations with a learned potential, and not DFT (84 atoms): 1 s on one shared H100.", "rev-vdW-DF2 relaxation of a slab in our DFT code, 5 runs (84 atoms): 105 to 221 s each on 16 vCPUs (AMD EPYC, Intel Xeon).", "rev-vdW-DF2 single point on a slab in our DFT code, with a search for lower electronic states, 3 runs (84 to 89 atoms): 38 to 424 s each on 16 vCPUs (AMD EPYC, Intel Xeon).", "a search for a fragment's poses with the learned potential PET-MAD (77 atoms): 162 s on 16 vCPUs (AMD EPYC).", "a search for a step's saddles with the learned potential PET-MAD, 2 runs (77 to 89 atoms): 1,070 to 2,118 s each on 16 vCPUs (AMD EPYC).", "a search for a fragment's poses among spectators with the learned potential PET-MAD (89 atoms): 419 s on 16 vCPUs (AMD EPYC).", "rev-vdW-DF2 search for a saddle and its ends in our DFT code, with the learned potential PET-MAD choosing the steps (89 atoms): 1,731 s on 16 vCPUs (Intel Xeon).", "r²SCAN+rVV10 single point on a slab in our DFT code, with a search for lower electronic states, 2 runs (84 to 89 atoms): 178 to 781 s each on 16 vCPUs (AMD EPYC, Intel Xeon).", "optB88-vdW single point on a slab in our DFT code, with a search for lower electronic states, 2 runs (84 to 89 atoms): 66 to 79 s each on 16 vCPUs (AMD EPYC, Intel Xeon).", "RPBE single point on a slab in our DFT code, with a search for lower electronic states, 2 runs (84 to 89 atoms): 46 to 106 s each on 16 vCPUs (AMD EPYC, Intel Xeon).", "rev-vdW-DF2 force constants of an adsorbate by finite differences in our DFT code (89 atoms): 595 s on 16 vCPUs (Intel Xeon)."]}